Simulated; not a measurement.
{"formula": "MgRuSn4", "space_group": "I4/mcm", "property": "Seebeck coefficient against doping and temperature", "of": {"carriers": "holes"}, "method": {"name": "Boltzmann equation at a constant relaxation time, on HSE06's bands with spin–orbit coupling, as our own script fitted them to its levels and r²SCAN's", "program": "The DFT code and BoltzTraP2 26.3.1", "known_error": "In our tests on five undoped semimetals at 300 K, it had the wrong sign in two, and missed the measured coefficients by 8 to 79 μV/K, while it gave another, Fe₂VAl, a false gap of about 1 eV. In later tests with the DFT code on ScAs and WSi₂, whose bands overlap by over 1 eV, it had the right signs, and missed their small coefficients by up to 7 μV/K. Our only test on a doped crystal whose bands overlap by over 0.1 eV in r²SCAN was Cu₃SbSe₄, which is really a semiconductor, and there it missed measured coefficients by up to 370 μV/K."}, "notes": ["BoltzTraP2 interpolated the bands from 626 k-points that symmetry leaves distinct, and misses further points near the edges by about 9 meV.", "Each mass is that of one parabolic band with as many holes and the same conductivity or Seebeck coefficient. Those are of the holes alone, and count the undoped crystal's own among them.", "The values without an axis are for grains of all orientations side by side.", "While one sign of carrier conducts, the coefficient depends on how the relaxation time changes with energy, and not on its length. The second set of values has scattering in proportion to the density of states, which in doped crystals missed measurements by more, nearly always falling short, and sometimes had the wrong sign. Among undoped semimetals it had the measured sign in CoSi, NbP, NbAs, TaAs and ScAs, but on r²SCAN's bands not in Fe₂VAl.", "Doping only moves the Fermi level in the static crystal's bands, which is crude at 10²¹ per cm³. Phonon drag and polarons are left out, and whether the crystal can be so doped or so heated isn't calculated."], "caution": "Some of these results are doubtful; see the notes after them.", "structure": {"cell": {"a": 6.779, "c": 11.301}, "sites": [["Mg", "4c", 0, 0, 0], ["Ru", "4a", 0, 0, 0.25], ["Sn", "16l", 0.1546, 0.6546, 0.1398]], "relaxed_in": "r²SCAN", "starting_structure": "a measured one from the Crystallography Open Database"}, "values": {"net_doping_per_cm3": [1e+18, 1e+19, 1e+20, 1e+21], "seebeck_coefficient_microvolt_per_K": {"300 K": [6, 7, 9, 3], "600 K": [3, 3, 5, 8], "900 K": [1, 2, 3, 12]}, "seebeck_coefficient_with_scattering_by_density_of_states_microvolt_per_K": {"300 K": [62, 62, 60, 10], "600 K": [85, 85, 83, 22], "900 K": [85, 84, 81, 28]}, "seebeck_coefficient_by_axis_microvolt_per_K": {"a": {"300 K": [-16, -16, -14, 5], "600 K": [-23, -23, -21, 8], "900 K": [-26, -26, -24, 9]}, "c": {"300 K": [16, 16, 19, 2], "600 K": [13, 13, 15, 8], "900 K": [11, 12, 13, 13]}}, "conductivity_over_relaxation_time_1e18_per_ohm_m_s": {"300 K": [140, 140, 140, 180], "600 K": [150, 150, 150, 180], "900 K": [160, 160, 160, 180]}, "conductivity_over_relaxation_time_by_axis_1e18_per_ohm_m_s": {"a": {"300 K": [61, 61, 60, 57], "600 K": [62, 62, 61, 58], "900 K": [64, 64, 63, 61]}, "c": {"300 K": [290, 290, 300, 410], "600 K": [330, 330, 340, 410], "900 K": [360, 360, 360, 410]}}, "undoped_seebeck_coefficient_microvolt_per_K": {"300 K": 6, "600 K": 3, "900 K": 1}, "undoped_seebeck_coefficient_with_scattering_by_density_of_states_microvolt_per_K": {"300 K": 62, "600 K": 85, "900 K": 85}, "undoped_seebeck_coefficient_by_axis_microvolt_per_K": {"a": {"300 K": -16, "600 K": -23, "900 K": -26}, "c": {"300 K": 15, "600 K": 13, "900 K": 11}}, "undoped_conductivity_over_relaxation_time_1e18_per_ohm_m_s": {"300 K": 140, "600 K": 150, "900 K": 160}, "undoped_conductivity_over_relaxation_time_by_axis_1e18_per_ohm_m_s": {"a": {"300 K": 61, "600 K": 62, "900 K": 64}, "c": {"300 K": 290, "600 K": 330, "900 K": 360}}, "undoped_carriers_of_each_sign_per_cm3": {"300 K": 5e+20, "600 K": 5.6e+20, "900 K": 6.4e+20}, "fermi_level_below_the_valence_band_top_eV": {"300 K": [0.23, 0.23, 0.24, 0.44], "600 K": [0.25, 0.25, 0.26, 0.44], "900 K": [0.28, 0.28, 0.29, 0.46]}, "conductivity_mass_in_electron_masses": {"300 K": [0.18, 0.18, 0.18, 0.18], "600 K": [0.18, 0.18, 0.18, 0.19], "900 K": [0.18, 0.18, 0.18, 0.2]}, "seebeck_mass_in_electron_masses": {"300 K": [1.3, 1.3, 1.2, 0.27], "600 K": [0.93, 0.93, 0.89, 0.36], "900 K": [0.72, 0.72, 0.7, 0.4]}, "highest_power_factor_over_relaxation_time_1e10_W_per_m_K2_s": {"300 K": 2.1, "600 K": 1.9, "900 K": 2.4}, "doping_at_that_power_factor_per_cm3": {"300 K": 3e+20, "600 K": 6e+20, "900 K": 1e+21}, "seebeck_coefficient_at_that_power_factor_microvolt_per_K": {"300 K": 12, "600 K": 11, "900 K": 12}, "overlap_of_these_bands_eV": 0.61}, "ground_state": {"method": "r²SCAN", "program": "dft", "energy_above_hull_meV_per_atom": 0, "magnetic_order": "none"}, "notes_on_the_results": {"notes": ["The bands are r²SCAN's, corrected by a fit to HSE06's own levels at 47 k-points. Near the edges the fit misses a point that is left out of it by about 10 meV, on average.", "The bands have an overlap of 0.61 eV, against an overlap of 0.56 eV in r²SCAN with spin–orbit coupling. A narrow gap or an overlap can change much with the method, and these results with it. HSE06 was made self-consistent on a thin k-mesh, which can widen a narrow gap by about 0.05 eV.", "Within 0.3 eV of their top, the valence bands have maxima at a point near k = (0.67, 0.28, 0) (4 valleys) and at a point near k = (0, 0, 0.28) (2 valleys, 0.21 eV lower). Here k is in the reciprocal axes of the conventional cell. Valleys with a barrier of under 15 meV between them count as one.", "If the real crystal has a gap, even HSE06 may leave it too narrow or closed, since the structure was relaxed without one, which can move the bonds that set it.", "The undoped crystal's own electrons and holes change the coefficient by 10 μV/K or more up to 10²⁰ per cm³ at 300 K, up to 10²¹ at 600 K and up to 10²¹ at 900 K, and the second set's often at heavier doping and lower temperature too. Those values hang on the overlap, and on giving electrons and holes the same relaxation time.", "The undoped values hang on the overlap, and the coefficient above all on the assumption that electrons and holes have the same relaxation time.", "The highest power factor is sought among the dopings of 10¹⁷ to 10²¹ per cm³ that give the coefficient the carriers' own sign, and leave the Fermi level within 0.5 eV of the overlap. At 900 K it is still rising at one of those limits. At 300, 600 and 900 K its coefficient is under 100 μV/K in size, so the carriers' own conduction of heat would leave a poor thermoelectric."]}, "run_times": {"this_property": ["r²SCAN+SOC single point with band energies, 13 runs (12 atoms, 200 k-points): from 19 s (bands at 4 k-points) to 57 s (bands at 85 k-points) on 16 vCPUs (AMD EPYC), summing to 8.2 min.", "Gaussian-process model of a hybrid's correction to the bands, 4 runs: 2 to 3 s each on 4 vCPUs (AMD EPYC), summing to 11 s.", "HSE06+SOC single point with band energies, 4 runs (12 atoms, 16 k-points, light settings): from 8.2 min (bands at 9 k-points) to 16 min (bands at 12 k-points) on 16 vCPUs (AMD EPYC), summing to 46 min.", "BoltzTraP2, band interpolation and Boltzmann transport (12 atoms, 10 bands, 626 irreducible k-points): 16 s on 4 vCPUs (AMD EPYC).", "BoltzTraP2, band interpolation and search for valleys (12 atoms, 10 bands, 626 irreducible k-points): 12 s on 4 vCPUs (AMD EPYC).", "Together these used 14 vCPU-hours."]}}